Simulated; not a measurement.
{"formula": "CuCrO2", "space_group": "R-3m", "property": "relaxed structure and ground state", "method": {"name": "PBE+D3", "program": "dft", "in_general": "The crystal is relaxed with density functional theory in a plane-wave PAW code, using PBE+D3, with spin. That is PBE, a GGA functional, with the D3(BJ) correction for dispersion forces. DFT starts from a learned potential's guess (PET-MAD or PET-OMat) where that lies near the starting structure, and from the starting structure too where the guess goes far. A few collinear magnetic orders are tried wherever a moment survives, and the relaxation keeps the starting symmetry unless such an order lowers it. All this is at 0 K, for perfectly ordered crystals, without zero-point energy, spin–orbit coupling or a Hubbard U."}, "caution": "Some of these results are doubtful; see the notes after them.", "values": {"volume_Å3_per_atom": 10.72, "density_g_per_cm3": 5.71, "formation_energy_eV_per_atom": -1.399, "band_gap_eV": 1.34, "least_direct_gap_eV": 1.56, "magnetic_order": "antiferromagnetic", "net_spin_moment_μB_per_formula_unit": 0.0, "largest_atomic_spin_moment_μB": 2.29}, "structure": {"cell": {"a": 2.927, "c": 17.34}, "sites": [["Cu", "3a", 0, 0, 0], ["Cr", "3b", 0, 0, 0.5], ["O", "6c", 0, 0, 0.1067]], "relaxed_in": "PBE+D3", "starting_structure": "a measured one from the Crystallography Open Database", "before_relaxation": {"space_group": "R-3m", "cell": {"a": 2.973, "c": 17.1}, "sites": [["Cu", "3a", 0, 0, 0], ["Cr", "3b", 0, 0, 0.5], ["O", "6c", 0, 0, 0.1079]]}}, "measured": ["Measured at an unlisted temperature: a = 2.973 Å and c = 17.100 Å (Zeitschrift für Kristallographie 211, 482, 1996; COD 8104066). The relaxed volume is 1.7% smaller. In the measured cell, the relaxed fractional coordinates put every atom within 0.03 Å of its measured place."], "notes_on_the_results": {"notes": ["Relaxed CuCrO₂: space group R-3m, 4 atoms in the primitive cell, 10.72 Å³ per atom, 5.71 g/cm³", "Neighbours: Cu has 2 O at 1.85 Å (180° apart) and 6 Cu at 2.93 Å. Cr has 6 O at 1.98 Å [CrO₆ octahedron, angles 85 to 95°]. O has 1 Cu at 1.85 Å and 3 Cr at 1.98 Å. The shortest Cr–Cr distance is 2.93 Å and Cu–Cr 3.35 Å.", "Formation energy: −1.399 eV per atom, from fcc Cu (space group Fm-3m), antiferromagnetic bcc Cr (space group Im-3m) and O₂ molecules.", "Magnetism: antiferromagnetic, with no net moment. Spins are opposed in 2/3 of the Cr–Cr pairs at 2.93 Å. The spins form (110) layers 1.5 Å apart, two up and two down. The moments within atomic spheres, whose radii are about 0.4 of each atom's shortest bond and so grow with it, are Cr ±2.29 μB.", "This is the lowest state found from ten collinear starts. On the structure relaxed from parallel spins, rougher runs with fewer k-points give the states these energies in meV per Cr, by the share of Cr–Cr pairs that are opposed: this order (2/3 at 2.98 Å, 1/3 at 5.16 Å and half at 5.95 Å), −34; 2/3 at 2.98 Å, 1/3 at 5.16 Å and 7/12 at 5.95 Å, −33; 2/3 at 2.98 Å, 1/3 at 5.16 Å and 2/3 at 5.95 Å, −33; 2/3 at 2.98 Å, 2/3 at 5.16 Å and 1/3 at 5.95 Å, −30; parallel, 0. With each relaxed and with the full k-points, this state lies 59 meV per Cr below parallel spins. The list leaves out further states, from −30 up.", "By our own fit to the orders' energies, the Cr–Cr pairs at 2.98 Å favour opposed spins, yet this order has 1/3 of them parallel. So a non-collinear order, which this search leaves out, is likely to be lower on the undistorted crystal, although this order's distortion can make up for that.", "This order strains the crystal by up to 0.8% and shifts atoms by up to 0.04 Å, which is averaged out in the structure above.", "Band gap (PBE+D3): 1.34 eV, indirect. The least direct gap is 1.56 eV. That is in the zone of the magnetic cell, which is 4 times as large as the crystal's primitive cell and folds its bands."]}, "run_times": {"this_calculation": ["PBE+D3 single point, 15 runs: from 1 s (4 atoms, 196 k-points, light settings) to 12 s (4 atoms, 1,323 k-points, spin-polarised) on 4 vCPUs, summing to 80 s.", "PBE+D3 single point, 2 runs (spin-polarised): 7 s (8 atoms, 800 k-points) and 15 s (16 atoms, 400 k-points) on 16 vCPUs (AMD EPYC).", "PBE+D3 relaxation, 2 runs (spin-polarised): 19 s (4 atoms, 256 k-points, 6 steps) and 39 s (8 atoms, 100 k-points, 7 steps) on 4 vCPUs (Intel Xeon).", "PBE+D3 relaxation, 2 runs (16 atoms, 60 k-points, spin-polarised): 47 s (6 steps) and 65 s (7 steps) on 16 vCPUs.", "PBE+D3 single point with band energies, 3 runs (16 atoms, 400 k-points, spin-polarised): from 42 s (bands at 17 k-points) to 62 s (bands at 48 k-points) on 16 vCPUs, summing to 2.7 min.", "s-dftd3, D3 dispersion energies at several volumes (4 atoms): 1 s on 4 vCPUs (Intel Xeon).", "Together these used 88 vCPU-minutes."]}}